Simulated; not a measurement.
{"formula": "Na7Al(CO3)2(HCO3)2F4", "space_group": "P-1", "property": "spin–orbit splittings at the band edges", "method": {"name": "r²SCAN with spin–orbit coupling", "program": "dft", "known_error": "In our tests on 11 semiconductors with no atom heavier than tellurium, r²SCAN's split-off energies were typically 5% under the measured ones (in Carrier and Wei, arXiv:cond-mat/0403409), while its gaps are usually too narrow, and its spin splittings have had only one test against measurement (Sakano et al., arXiv:1205.3005)."}, "notes": ["The bands, and so the gap, were made self-consistent with spin–orbit coupling, with no atom moved.", "The crystal has an inversion, which with time reversal keeps every level twofold, so no band's spins are split.", "Coordinates of k are in the reciprocal axes of the conventional cell.", "The remaining notes are on the crystal's structure and ground state.", "The gap in r²SCAN is typically 20 to 30% too narrow, by our tests."], "values": {"r²SCAN_gap_without_the_coupling_eV": 5.77, "r²SCAN_gap_with_the_coupling_eV": 5.77, "valence_top_at": "zone-boundary point k = (0.5, 0, 0)", "conduction_bottom_at": "Γ", "valence_spin_splitting_meV": 0, "valence_spin_splitting_coefficient_α_eV_Å": 0, "conduction_spin_splitting_meV": 0, "conduction_spin_splitting_coefficient_α_eV_Å": 0}, "structure": {"cell": {"a": 6.418, "b": 6.602, "c": 8.791, "alpha": 80.32, "beta": 82.55, "gamma": 61.93}, "sites": [["Na", "1a", 0, 0, 0], ["Na", "1c", 0, 0.5, 0], ["Na", "1d", 0.5, 0, 0], ["Na", "2i", 0.3414, 0.3849, 0.6418], ["Na", "2i", 0.3417, 0.8813, 0.6439], ["Al", "1e", 0.5, 0.5, 0], ["H", "2i", -0.0026, 0.7636, 0.5075], ["C", "2i", 0.1754, 0.1126, 0.2998], ["C", "2i", 0.1845, 0.6119, 0.2851], ["O", "2i", 0.0291, 0.7662, 0.6184], ["O", "2i", 0.0273, 0.2591, 0.6615], ["O", "2i", 0.16, 0.132, 0.1568], ["O", "2i", 0.2164, 0.6082, 0.1354], ["O", "2i", 0.3534, 0.4946, 0.3733], ["O", "2i", 0.3596, 0.9929, 0.3732], ["F", "2i", 0.3596, 0.3921, 0.8916], ["F", "2i", 0.3661, 0.7864, 0.8935]], "relaxed_in": "r²SCAN", "starting_structure": "a measured one from the Crystallography Open Database"}, "ground_state": {"method": "r²SCAN", "program": "dft", "energy_above_hull_meV_per_atom": 0, "magnetic_order": "none"}, "notes_on_the_results": {"notes": ["Without the coupling, neither edge is a threefold level that lies clear of the other bands, so no split-off energy is given."]}, "run_times": {"this_property": ["r²SCAN+SOC single point with band energies (30 atoms, 32 k-points, with a search for the band edges over many further k-points): 22 s on 16 vCPUs (AMD EPYC)."]}}